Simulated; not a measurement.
{"formula": "Mg(HF)2(AsF6)2", "space_group": "P-1", "property": "refractive index and optical absorption", "method": {"name": "r²SCAN+rVV10 by independent particles, moved to HSE06's gap, without excitons, local fields, phonons or spin–orbit coupling", "program": "dft", "known_error": "In our tests on 54 crystals with direct gaps over 1.2 eV, it missed the refractive index measured below the gap by 3% on average, while Abbe numbers were about a quarter too high, and absorption near the edge was often only half the measured."}, "notes": ["Local fields would lower the index and the absorption most for light polarised perpendicular to its chains.", "The onsets rest on HSE06's gap, which is too narrow in such halides, and leave out excitons, which lower a real edge and so take back part of that error. In our tests on five, that gap lay from 1.5 eV under the measured edge of absorption to 0.3 above it.", "The remaining notes are on the crystal's structure and ground state.", "The gap of a halide in r²SCAN+rVV10 is typically 25 to 35% too narrow, by our tests."], "structure": {"cell": {"a": 4.603, "b": 6.684, "c": 7.45, "alpha": 88.23, "beta": 88.49, "gamma": 77.62}, "sites": [["Mg", "1a", 0, 0, 0], ["As", "2i", 0.4148, 0.269, 0.2756], ["H", "2i", 0.0169, 0.3537, 0.837], ["F", "2i", 0.1666, 0.3075, 0.449], ["F", "2i", 0.1103, 0.2104, 0.8356], ["F", "2i", 0.1555, 0.4275, 0.133], ["F", "2i", 0.2572, 0.0635, 0.199], ["F", "2i", 0.3467, 0.7837, 0.9228], ["F", "2i", 0.3238, 0.8988, 0.6082], ["F", "2i", 0.4343, 0.5249, 0.6876]], "relaxed_in": "r²SCAN+rVV10", "starting_structure": "a guess, made by putting other elements into another crystal's structure, and relaxing or resizing it with learned potentials"}, "values": {"refractive_index_at_long_wavelengths": 1.4, "electronic_permittivity": 1.95, "refractive_index_at_589_nm": 1.4, "refractive_index_at_589_nm_by_polarisation": {"at 28° from a": 1.39, "at 17° from c": 1.39, "at 33° from b": 1.42}, "birefringence_at_long_wavelengths": 0.025, "birefringence_at_589_nm": 0.025, "abbe_number": 100, "onset_of_direct_absorption_at_1_per_μm_eV": 8.12, "onset_above_band_gap_eV": 0.16, "onset_of_direct_absorption_at_10_per_μm_eV": 8.76, "direct_absorption_at_589_nm_per_μm": 0, "efficiency_of_an_ideal_solar_cell_0.5_μm_thick_by_direct_absorption_percent": 0.0}, "ground_state": {"method": "r²SCAN+rVV10", "program": "dft", "energy_above_hull_meV_per_atom": 7, "magnetic_order": "none"}, "notes_on_the_results": {"notes": ["Every transition is moved up by 1.64 eV, which makes the least direct gap 7.98 eV, as in HSE06. That is also its band gap, to within 0.02 eV.", "The transition across r²SCAN+rVV10's least direct gap, at Γ, is weak: its Kane energy 2|p|²/m is 0.22 eV, as a mean over polarisations. The first transition at that point whose mean Kane energy is 1 eV or more lies 0.50 eV higher.", "Some polarisation reaches 1 per μm at 8.02 eV, and at 8.27 eV all of them do, a spread of 0.25 eV. The first polarisation lies at 31° from a and the last at 40° from c, 73° apart.", "Up to 15 eV, the mean ε₂, smoothed by 0.1 eV, has peaks of 1.1 at 9.5 eV and 2.4 at 13.4 eV."]}, "run_times": {"this_property": ["HSE06 single point with band energies (19 atoms, 36 k-points, bands at 7 k-points): 32 s on 16 vCPUs (Intel Xeon).", "r²SCAN+rVV10 single point with independent-particle optics (19 atoms, 80 k-points, 40-point k-mesh for the optics, 125 bands, k·p interpolation between the k-points): 32 s on 16 vCPUs (Intel Xeon).", "r²SCAN+rVV10 single point with independent-particle optics (19 atoms, 80 k-points, 1 k-point for the optics, 37 empty bands): 24 s on 16 vCPUs (Intel Xeon).", "Together these used 23 vCPU-minutes."]}}